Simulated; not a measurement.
{"material": "amorphous As₃₉Se₆₁", "nominal_atomic_percent": {"As": 39.0, "Se": 61.0}, "how_its_cells_were_made": "A learned potential (a NEP) cooled 6 melts of about 100 atoms (starting temperature 1200 K) at 0.7 K/ps, under 0.3 GPa, and another, PET-MAD, annealed them. VASP, in r²SCAN+rVV10 without spin, then relaxed each glass's atoms and volume at 0 K. The melts were cooled under a load, which was chosen to bring six trial glasses near their measured densities. So fast a quench leaves more disorder than a real glass has, and the composition may really crystallise or unmix.", "cell": "Number 6 of 6. One cell's values scatter about the glass's.", "atoms_in_the_cell": {"As": 40, "Se": 62}, "structure": {"method": "A learned potential's quench, last relaxed in r²SCAN+rVV10 by our DFT code.", "cubic_cell_side_angstrom": 14.532, "positions_angstrom": {"As": [[8.52, 13.15, 14.16], [9.61, 0.69, 5.34], [3.09, 3.66, 12.26], [5.03, 7.1, 7.34], [1.58, 12.33, 9.77], [1.6, 13.52, 6.18], [2.35, 4.81, 3.91], [11.6, 3.64, 5.79], [7.47, 14.16, 12.13], [8.63, 5.51, 0.61], [11.12, 7.84, 10.18], [7.55, 3.26, 6.11], [6.09, 0.98, 1.03], [13.27, 12.16, 7.79], [13.3, 10.84, 11.09], [10.06, 12.21, 6.91], [9.36, 4.76, 10.33], [14.37, 3.87, 13.5], [0.37, 3.31, 6.42], [6.08, 8.25, 13.48], [6.14, 4.92, 10.96], [1.27, 7.18, 7.15], [5.49, 3.75, 3.6], [3.5, 9.48, 9.08], [4.96, 0.38, 7.24], [12.5, 6.05, 7.75], [11.06, 3.86, 13.11], [12.5, 9.58, 3.89], [13.34, 10.56, 0.19], [2.36, 1.08, 9.51], [5.87, 11.91, 8.54], [3.04, 7.66, 14.36], [0.03, 3.36, 1.39], [14.03, 13.08, 3.1], [7.16, 11.05, 5.27], [0.19, 14.39, 0.06], [7.63, 9.94, 10.73], [9.56, 7.97, 2.68], [10.31, 13.0, 10.48], [7.55, 10.52, 1.55]], "Se": [[9.96, 7.56, 0.35], [2.39, 5.71, 11.2], [9.51, 11.18, 4.79], [8.41, 0.4, 1.23], [5.21, 7.85, 9.64], [12.72, 5.61, 13.41], [1.27, 6.79, 12.93], [11.25, 1.93, 4.11], [6.04, 3.4, 1.24], [1.43, 2.05, 11.46], [6.97, 14.05, 8.26], [14.43, 8.59, 0.98], [6.5, 11.84, 14.38], [0.75, 5.01, 8.17], [10.28, 7.09, 8.05], [1.39, 8.33, 9.26], [12.34, 12.97, 11.77], [7.95, 3.64, 11.96], [3.99, 9.3, 12.83], [8.48, 5.81, 3.01], [5.79, 11.49, 10.93], [4.46, 5.94, 3.57], [0.91, 11.53, 11.96], [7.42, 5.15, 8.9], [6.29, 11.78, 3.17], [12.89, 2.48, 7.48], [0.54, 0.28, 4.45], [9.5, 6.77, 11.64], [0.27, 9.31, 3.16], [5.49, 2.7, 7.22], [1.19, 12.63, 1.45], [11.52, 10.51, 7.84], [11.64, 7.32, 3.73], [5.0, 14.23, 4.9], [12.59, 9.29, 12.79], [13.59, 7.99, 6.73], [6.57, 8.8, 4.59], [6.12, 8.58, 1.33], [11.55, 10.6, 1.89], [13.68, 4.45, 4.73], [12.93, 6.21, 10.11], [10.27, 3.75, 0.83], [3.37, 2.62, 3.92], [3.49, 13.62, 10.45], [3.51, 12.4, 5.2], [4.91, 6.16, 13.96], [9.34, 2.05, 7.32], [12.89, 0.1, 1.61], [0.46, 11.37, 6.23], [0.27, 14.37, 9.36], [7.85, 10.48, 8.38], [4.09, 9.23, 6.72], [1.67, 5.1, 1.62], [7.23, 7.38, 6.3], [11.99, 13.55, 6.27], [7.54, 1.6, 4.38], [9.63, 0.61, 11.47], [4.53, 3.24, 10.35], [12.72, 2.1, 13.12], [1.65, 1.67, 0.76], [9.44, 11.15, 11.79], [5.99, 1.21, 13.12]]}}, "density": {"method": "The volume that VASP's r²SCAN+rVV10 gave after the learned potential's quench.", "known_error": "It was about 4% under the measured density in 32 chalcogenide glasses and films.", "g_per_cm3": 4.27}, "thermal_conductivity": {"method": "Calculated by the harmonic theory of Allen and Feldman, in r²SCAN+rVV10 without spin, by our plane-wave PAW DFT code. That relaxed the cell's atoms again at its volume, to 0.003 eV/Å, and found its force constants by perturbation theory, at 300 eV and Γ. They were interpolated to 4×4×4 wavevectors, with the long-ranged forces of the Born charges. A mode's diffusivity sums its couplings to the others by the heat flux, and we gave that sum's delta function a Gaussian's standard deviation of 0.38 meV, which is four spacings of the lower half of the modes. The modes have Bose–Einstein statistics, and the structure is frozen at every temperature. Anharmonicity, the long free paths of sound waves, any electrons' heat and a film's interfaces are left out.", "known_error": "It usually reads low, and it failed its check on changes. For about 35 chalcogenide glasses and films at room temperature, it gave a median of about 0.75 of the measured value, and 0.6 to 1.15 for eight in ten. Most bulk selenides read about 0.7, as did Ge₂Sb₂Te₅, the best-measured film, while one laboratory's films and two Te-rich glasses mostly read high. It followed the changes among bulk Ge–Ga–Se glasses, but among like tellurides it did worse than assuming none. Other temperatures are unchecked, and many such glasses soften or crystallise below 600 K.", "at_300_k_w_per_m_k": 0.137, "along_x_y_and_z_at_300_k_w_per_m_k": [0.158, 0.131, 0.123], "by_temperature_w_per_m_k": {"100 K": 0.121, "150 K": 0.13, "200 K": 0.134, "250 K": 0.136, "300 K": 0.137, "400 K": 0.139, "500 K": 0.139, "600 K": 0.14}}, "dielectric_response": {"method": "Perturbation theory in r²SCAN+rVV10 by our DFT code, on one shifted k-point, with the ions' part from the harmonic modes at Γ. One soft mode can dominate that part in a cell.", "known_error": "These weren't checked against measurements, and defect levels in a quenched cell's gap can inflate them. In 99 chalcogenide cells the electronic constant was a median 6% above that of a method in VASP, and the static one 9%. In this cell, the program warned that the k-points may be too few for this response.", "electronic_dielectric_constant": 7.79, "static_dielectric_constant": 10.5, "mean_born_charges_e": {"As": 1.66, "Se": -1.07}}, "run_times": ["r²SCAN+rVV10 relaxation, perturbation theory with a field and Allen–Feldman sums in our DFT code (102 atoms): 1,142 s on 16 vCPUs (AMD EPYC)."]}